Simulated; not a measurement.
{"formula": "Mg16Al13", "space_group": "Cm", "property": "plasma frequency and Fermi velocity", "method": {"name": "r²SCAN", "program": "The DFT code and BoltzTraP2 26.3.1", "known_error": "In our tests on 28 metals, its plasma frequencies missed the measured ones by 13% in the median and were mostly too high, most of all in the magnets Fe and FeSn, at 1.7 and 2.6 times the measured."}, "notes": ["BoltzTraP2 interpolated the bands from 16263 irreducible k-points. The sums over the Fermi surface are at 300 K, without spin–orbit coupling. The plasma frequency is Drude's, unscreened. All electrons are taken to have one mean free path λ, which isn't calculated. Correlations that make electrons heavier are left out."], "values": {"plasma_frequency_eV": 4.11, "rms_fermi_velocity_1e5_m_per_s": 6.26, "resistivity_times_mean_free_path_1e-16_ohm_m2": 20.3, "lowest_plasma_frequency_eV": 3.97, "highest_plasma_frequency_eV": 4.24, "resistivity_times_mean_free_path_along_best_axis_1e-16_ohm_m2": 19.3, "resistivity_times_mean_free_path_along_worst_axis_1e-16_ohm_m2": 21.5}, "structure": {"cell": {"a": 10.427, "b": 14.685, "c": 9.012, "beta": 124.89}, "sites": [["Mg", "2a", 0, 0, 0], ["Mg", "2a", 0.0047, 0, 0.3489], ["Mg", "2a", 0.3166, 0, 0.0594], ["Mg", "2a", 0.3567, 0, 0.6878], ["Mg", "4b", 0.0175, 0.306, 0.6629], ["Mg", "4b", 0.0445, 0.3615, 0.3525], ["Mg", "4b", 0.2028, 0.2007, 0.0311], ["Mg", "4b", 0.3306, 0.326, 0.3527], ["Mg", "4b", 0.3456, 0.3411, 0.7471], ["Mg", "4b", 0.447, 0.1564, 0.9497], ["Al", "2a", 0.6271, 0, 0.6566], ["Al", "2a", 0.6385, 0, 0.1714], ["Al", "2a", 0.8171, 0, 0.5354], ["Al", "4b", 0.0957, 0.093, 0.7143], ["Al", "4b", 0.1857, 0.1842, 0.5318], ["Al", "4b", 0.2294, 0.4074, 0.9818], ["Al", "4b", 0.2754, 0.0908, 0.3432], ["Al", "4b", 0.4989, 0.3153, 0.1612]], "relaxed_in": "r²SCAN", "starting_structure": "a calculated one from the Alexandria database"}, "ground_state": {"method": "r²SCAN", "program": "dft", "energy_above_hull_meV_per_atom": 5, "magnetic_order": "none"}, "notes_on_the_results": {"notes": ["The plasma frequency is 4.24 eV at 4° from [10−1], 4.11 along b and 3.97 at 14° from [101], with a root mean square of 4.11. On their own k-mesh, these sums have 0.32 states per eV and atom at the Fermi level.", "The resistivity times λ is 19.3 × 10⁻¹⁶ Ω m² at 14° from a, 20.4 along b and 21.5 at 14° from the normal to the ab plane, with a harmonic mean of 20.3."]}, "run_times": {"this_property": ["r²SCAN single point with band energies, 30 runs (29 atoms, 90 k-points): from 28 s (bands at 39 k-points) to 4.5 min (bands at 1,251 k-points) on 16 vCPUs (AMD EPYC), summing to 92 min.", "BoltzTraP2, band interpolation and Boltzmann transport, 5 runs (29 atoms): from 5 s (9 bands, 39 irreducible k-points) to 18 s (10 bands, 2,112 irreducible k-points) on 4 vCPUs (AMD EPYC), summing to 44 s.", "BoltzTraP2, band interpolation and Boltzmann transport, 2 runs (29 atoms, 10 bands): 2.1 min (5,791 irreducible k-points) and 23 min (16,263 irreducible k-points) on 32 vCPUs (AMD EPYC).", "Together these used 38 vCPU-hours."]}}